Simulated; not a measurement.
{"formula": "BaCa2MgSi2O8", "space_group": "P-3", "property": "point defect", "of": {"defect": "V on Mg's site"}, "method": {"name": "r²SCAN supercell at one k-point, searched from several starting structures in PBEsol, corrected for its size, and set against HSE06's band edges", "program": "VASP 6.6.1, with our DFT code for the band edges and the permittivity, and pydefect 0.10.1 for the correction", "known_error": "Twenty-nine levels of Ti to Cu, nearly all in tetrahedral semiconductors, were 0.2 eV from measured ones on average, but both in gaps of over 3.5 eV were 0.8 too high; formation energies were 0.5 eV off for Schottky and Frenkel pairs, nearly all in halides, and a like calculation of neutral oxygen vacancies was 0.8 eV off."}, "notes": ["Charges from +3 to −1 were calculated, in a supercell of 112 atoms whose images lie 10.9 Å apart. There, at one mean-value k-point, away from Γ, VASP relaxed 22 defect structures with PBEsol, and then, with r²SCAN, the best at each charge that the defect held. A relaxation stops, often at its first step in the second functional, once it is predicted to gain under 4 meV more in the first or 8 meV in the second, and that gain is counted. One that runs out of steps may have up to 50 meV left. The size correction (after Kumagai and Oba) uses a static permittivity of 10.2 to 13.8 by axis.", "Only the nearest neighbours are listed, so longer bonds may be left out.", "The remaining notes are on the crystal's structure and ground state.", "The gap in r²SCAN is typically 20 to 30% too narrow, by our tests."], "caution": "Some of these results are doubtful; see the notes after them.", "structure": {"cell": {"a": 5.425, "c": 6.8}, "sites": [["Ba", "1a", 0, 0, 0], ["Ca", "2d", "1/3", "2/3", 0.3407], ["Mg", "1b", 0, 0, 0.5], ["Si", "2d", "1/3", "2/3", 0.7727], ["O", "2d", "1/3", "2/3", 0.0085], ["O", "6g", 0.1163, 0.3544, 0.6752]], "relaxed_in": "r²SCAN", "starting_structure": "a measured one from the Crystallography Open Database"}, "values": {"stable_charges": null, "transition_levels": null, "formation_energy_with_fermi_level_at_valence_band_top_eV": null, "formation_energy_with_fermi_level_in_mid_gap_eV": null}, "ground_state": {"method": "r²SCAN", "program": "our DFT code", "energy_above_hull_meV_per_atom": 0, "magnetic_order": "none"}, "notes_on_the_results": {"notes": ["The band edges are HSE06's, by our DFT code, 6.9 eV apart. Aligned by the mean electrostatic potential, HSE06's valence-band top lies 0.79 eV below r²SCAN's, and its conduction-band bottom 0.15 eV above r²SCAN's, whose gap is 5.99 eV with the supercell's settings. Unless it is said below, a deep level stays put while those edges move, so its depth changes by that edge's shift.", "The defect's levels aren't settled, since at a charge of +3 and +2 a run didn't finish or didn't settle.", "The study goes on without counting those runs of the defect, so none of the numbers below is settled. As the Fermi level rises through the gap, the defect's charge goes from +3 to +2, then +1, then 0. (+3/+2) lies 0.86 eV above the valence-band top and 6.07 eV below the conduction-band bottom. (+2/+1) lies 1.91 eV above the valence-band top and 5.03 eV below the conduction-band bottom. (+1/0) lies 3.61 eV above the valence-band top and 3.33 eV below the conduction-band bottom.", "At a charge of +3, it has 6 O at 1.91 Å, where Mg had 6 O at 2.07 Å. At a charge of +2, with one unpaired electron and 93% of the atoms' spin on one V, it has 6 O at 1.94 to 1.98 Å, where Mg had 6 O at 2.07 Å. At a charge of +1, with two unpaired electrons and 97% of the atoms' spin on one V, it has 6 O at 2.01 to 2.07 Å, where Mg had 6 O at 2.07 Å. At a charge of 0, with three unpaired electrons and 96% of the atoms' spin on one V, it has 6 O at 2.12 Å, where Mg had 6 O at 2.07 Å.", "Formation energy, not settled: 0.24 eV with the Fermi level in mid-gap (−6.00 eV at the valence-band top and 0.38 eV at the conduction-band bottom), under the conditions of growth that favour the defect most, with chemical potentials, counted from the elements at 0 K, of −0.35 eV for V and −1.91 eV for Mg, in equilibrium with solid Ca₂SiO₄ from the Materials Project, solid Ba₃CaSi₂O₈ from Alexandria, solid V₅Si₃ from the Materials Project, solid BaV₁₃O₁₈ from the Materials Project and solid Ca₃V₂Si₃O₁₂ from the Materials Project. Where the energy is below zero, the defect would form until it had moved the Fermi level.", "At a charge of 0 the defect can capture a hole from the valence-band top, which frees 3.61 eV. Its luminescence isn't settled, since its levels aren't, so these numbers are only for information. The atoms then move, by 2.2 amu^½ Å in mass-weighted distance, and give 1.17 eV to phonons, so the emission peaks at 2.44 eV. Of that relaxation, 0.40 eV is the correction for the cell's size, mostly for the ions' polarisation beyond it. The motion and its forces are only those within the cell. By the forces that set off that motion, the phonons' mean energy is 83 meV, and so the Huang–Rhys factor is 14. That makes the band 0.73 eV wide at half its height in the cold, and 0.76 eV at 300 K. The two states' parabolas cross 1.3 eV up, which is the classical barrier to capture without light. Any error in HSE06's gap passes into these energies.", "At a charge of +3, +2 and +1 at least one starting structure didn't settle, or rearranged the whole cell, and is left out. Where V has a partly filled d or f shell, its levels are less sure, since r²SCAN misplaces such a shell.", "The remaining notes are on the crystal's structure and ground state.", "Learned potentials relaxed some other structures of this formula and put them higher, and DFT didn't calculate them, so one may still be lower."]}, "run_times": {"this_property": ["Our DFT code, r²SCAN single point (14 atoms, 72 k-points): 8 s on 4 vCPUs (AMD EPYC).", "Our DFT code, HSE06 single point with band energies (14 atoms, 36 k-points, bands at 1 k-point): 34 s on 16 vCPUs (AMD EPYC).", "Our DFT code, r²SCAN single point with band energies (14 atoms, 135 k-points, bands at 4 k-points): 8 s on 4 vCPUs (AMD EPYC).", "Our DFT code, r²SCAN DFPT Γ-point phonons, permittivity and Born charges with their ground state (14 atoms, 72 k-points, further k-points of its own for the field's response): 18 s on 16 vCPUs (AMD EPYC).", "pydefect, finite-size charge corrections, 21 runs: 2 to 4 s each on 4 vCPUs, summing to 52 s.", "Its runs, timed or not, include those on the perfect crystal, and any on an element, but not those behind its hull of competing phases."]}}